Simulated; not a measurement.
{"formula": "Cs3Lu2Cl9", "space_group": "R-3c", "property": "large polarons", "method": {"name": "r²SCAN+rVV10, by Fröhlich's model and Feynman's solution of it, from the band masses, the Born charges and the vibrations at Γ, with the response to a field in r²SCAN", "program": "dft", "known_error": "In our tests on six simple semiconductors and halides, the electrons' coupling lay within 20% of the value that follows from measurements in five (listed by Devreese, arXiv:cond-mat/0004497) and was half of it in CuCl (whose measured phonon we took from memory), and holes, edges of d or f bands and compounds of Pb, Bi or Po weren't tested."}, "notes": ["Masses are in electron masses, at the polar phonons' energy from each band edge, and α is the Fröhlich coupling. The model leaves out short-range forces, which can trap a carrier whatever its α.", "Here k is in the reciprocal vectors of the cell that is given.", "The remaining notes are on the crystal's structure and ground state.", "The gap of a halide in r²SCAN+rVV10 is typically 25 to 35% too narrow, by our tests."], "structure": {"cell": {"a": 12.796, "c": 18.019}, "sites": [["Cs", "18e", 0.3387, 0, 0.25], ["Lu", "12c", 0, 0, 0.1491], ["Cl", "18e", 0.8456, 0, 0.25], ["Cl", "36f", 0.0052, 0.1758, 0.4142]], "relaxed_in": "r²SCAN+rVV10", "starting_structure": "a calculated one from the Open Quantum Materials Database"}, "values": {"electron_frohlich_coupling": 8.05, "electron_polaron_binding_meV": null, "electron_polaron_mass_m_e": null, "hole_frohlich_coupling": 7.63, "hole_polaron_binding_meV": null, "hole_polaron_mass_m_e": null, "mean_longitudinal_polar_phonon_meV": 20}, "ground_state": {"method": "r²SCAN+rVV10", "program": "dft", "energy_above_hull_meV_per_atom": 0, "magnetic_order": "none"}, "notes_on_the_results": {"notes": ["ε∞ is 2.82 and ε₀ is 6.16, and 1/ε∞ − 1/ε₀, as a mean over directions, is 0.192. The longitudinal polar modes that screen most lie between 9 and 37 meV. One mean stands for them only roughly.", "Electrons, at Γ: the conductivity mass is 2.4, and α uses ⟨√m⟩² = 2.4. Summed over the polar modes, α is 8.05, and with a mean phonon of 20 meV the length √(ħ/2mω) is 9.0 Å. The polaron is bound by 192 meV, and its mass is 88. The polaron's binding and mass count as no value, since so strongly coupled a carrier may well trap itself and hop, which a large polaron's model doesn't describe.", "Holes, at Γ: the conductivity mass is 2.1, and α uses ⟨√m⟩² = 2.1. Summed over the polar modes, α is 7.63, and with a mean phonon of 20 meV the length √(ħ/2mω) is 9.5 Å. The polaron is bound by 180 meV, and its mass is 52. The polaron's binding and mass count as no value, since so strongly coupled a carrier may well trap itself and hop, which a large polaron's model doesn't describe. Another valley at a point near k = (0, 0.17, 0.94), 0.07 eV further from the gap, is left out.", "Each band within 0.12 eV of an edge is calculated out to 0.4 Å⁻¹ from it, and interpolated smoothly between the calculated directions. The conductivity mass is from the carriers' mean squared speed in those bands, by Boltzmann's weights. Their kT is set to two fifths of the phonons' energy, so that a parabolic band's current would be carried at that energy.", "For the coupling and the range of masses, a band is taken as a parabola in each direction, which understates α and the polaron's mass where it flattens further out. Where it doesn't reach the phonons' energy, the parabola is fitted where it comes nearest to that, and is rough. In the coupling, a split-off band counts by its Boltzmann factor at 300 K, or is left out if it's over 0.04 eV away and flat in some direction. A polaron's mass is the conductivity mass times the factor that Feynman's whole solution gives for the ellipsoid that best fits its band."]}, "run_times": {"this_property": ["r²SCAN+rVV10 finite-difference Γ-point phonons with their ground state (28 atoms, 3×3×3 k-mesh): 2.7 min on 16 vCPUs (AMD EPYC).", "r²SCAN DFPT permittivity and Born charges with their ground state (28 atoms, 3×3×3 k-mesh, further k-points of its own for the field's response): 25 s on 16 vCPUs (AMD EPYC).", "r²SCAN+rVV10 single point with band energies, 7 runs (28 atoms, 3×3×3 k-mesh): from 11 s (bands at 7 k-points) to 38 s (bands at 56 k-points) on 16 vCPUs (AMD EPYC), summing to 2.1 min.", "Together these used 84 vCPU-minutes."]}}